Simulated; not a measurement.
{"formula": "Y2BiO5", "space_group": "P2_1/c", "property": "lattice thermal conductivity", "of": {"temperature_K": 300}, "method": {"name": "harmonic phonons by finite displacements in r²SCAN", "program": "Our DFT code for the forces and phonopy 4.13 for the interpolation, with our own scripts for the force constants and sums", "known_error": "In our tests of r²SCAN, 11 of 136 crystals with a measured structure had an imaginary mode, and in 7 crystals whose lowest mode was at 20i to 73i cm⁻¹, VASP's lay within 9 cm⁻¹ of it."}, "notes": ["The electrons are smeared by 0.15 eV, which weakens any anomaly that comes from the Fermi surface.", "In a metal an imaginary mode can depend on the functional: in our test on a compound without moments, one of about 70i cm⁻¹ in r²SCAN was a real 75 in PBEsol.", "The k-points can move a metal's low modes far: in our tests a denser mesh raised one by half in one metal, and made a large imaginary one real in another.", "Wavevectors q are in the reciprocal axes of the conventional cell.", "The vibrations are calculated without spin–orbit coupling, which can shift them with such heavy atoms."], "caution": "Some of these results are doubtful; see the notes after them.", "structure": {"cell": {"a": 9.365, "b": 7.313, "c": 6.683, "beta": 106.54}, "sites": [["Y", "4e", 0.0065, 0.1253, 0.2402], ["Y", "4e", 0.3408, 0.1295, 0.0418], ["Bi", "4e", 0.3313, 0.6189, 0.0568], ["O", "4e", 0.099, 0.127, 0.9463], ["O", "4e", 0.0993, 0.6202, 0.9709], ["O", "4e", 0.283, 0.6403, 0.3597], ["O", "4e", 0.2834, 0.1109, 0.3468], ["O", "4e", 0.4794, 0.1203, 0.7681]], "relaxed_in": "r²SCAN", "starting_structure": "a calculated one from the Alexandria database"}, "values": {"conductivity_W_per_m_K": null}, "ground_state": {"method": "r²SCAN", "program": "our DFT code", "energy_above_hull_meV_per_atom": 101, "magnetic_order": "none"}, "notes_on_the_results": {"notes": ["No conductivity was calculated, since the Boltzmann equation needs every phonon to be real.", "The imaginary modes weren't calculated again with more k-points, although too few can make one where the bands are steep.", "There are imaginary modes at 8 of the 8 wavevectors that were calculated. The lowest calculated mode is 369i cm⁻¹ at q = (1/2, 0, 0). It has 96% of its kinetic energy on O. O moves furthest. So the crystal, as calculated, would distort at 0 K.", "The remaining notes are on the crystal's structure and ground state.", "The ground state's bands, in r²SCAN, touch or overlap only slightly, and that functional can close a real gap."]}, "run_times": {"this_property": ["Our DFT code, r²SCAN single point, 217 runs: from 15 s (32 atoms, 96 k-points) to 6.0 min (64 atoms, 48 k-points) on 16 vCPUs, summing to 7.3 h.", "phonopy, phonon spectrum and thermal properties from given force constants (32 atoms): 4 s on 4 vCPUs (AMD EPYC).", "phonopy, phonon density of states from given force constants (32 atoms): 2 s on 4 vCPUs (AMD EPYC).", "Together these used 118 vCPU-hours."]}}